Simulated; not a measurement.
{"formula": "Sr2LaPt9", "space_group": "R-3m", "property": "Bader charges", "method": {"name": "r²SCAN, with Bader's analysis of the density", "program": "our DFT code", "known_error": "In our tests on over 100 crystals, our DFT code's and VASP's mean charges of an element differed by 0.01 e in the median, and by about 0.3 e at most, in perchlorates, where our DFT code's match a calculation with all the electrons."}, "notes": ["Sites are numbered by element in the order of the structure's list, and are given only where an element's atoms differ by 0.05 e or more.", "A Bader charge is not an oxidation state: in a salt it's usually smaller, and in an alloy it also counts how the atoms share the space.", "Our own script averages the atoms' charges, and gives any maximum of the density on a bond between two like atoms of a non-metal or metalloid to those atoms.", "Electrons between the atoms, as in an electride, count as an atom's unless the density has a maximum there.", "The values leave out spin–orbit coupling."], "values": {"mean_charges_e": {"Sr": 1.38, "La": 1.77, "Pt": -0.5}, "charges_of_unlike_sites_e": {"Pt1": -0.63, "Pt2": -0.41, "Pt3": -0.52}, "mean_basin_volumes_Å3": {"Sr": 16.4, "La": 20.3, "Pt": 19.8}}, "structure": {"cell": {"a": 5.458, "c": 26.864}, "sites": [["Sr", "6c", 0, 0, 0.142], ["La", "3a", 0, 0, 0], ["Pt", "3b", 0, 0, 0.5], ["Pt", "6c", 0, 0, 0.3324], ["Pt", "18h", 0.1659, 0.8341, 0.2505]], "relaxed_in": "r²SCAN", "starting_structure": "a calculated one from the Alexandria database"}, "ground_state": {"method": "r²SCAN", "program": "our DFT code", "energy_above_hull_meV_per_atom": 12, "magnetic_order": "none"}, "run_times": {"this_property": ["Our DFT code, r²SCAN single point with Bader charges (12 atoms, 500 k-points): 42 s on 4 vCPUs (AMD EPYC)."]}}